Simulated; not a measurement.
{"formula": "MoS2", "space_group": "P6_3/mmc", "property": "self-trapping of a carrier as a small polaron", "of": {"carrier": "electron"}, "method": {"name": "r²SCAN+rVV10 supercell at one k-point, searched from several distortions in PBEsol, with the carrier's self-interaction avoided by taking its energy from an orbital of the distorted, neutral cell and its forces from a run with a twentieth of it", "program": "VASP 6.6.1, with our DFT code for the permittivities", "known_error": "In 34 cases in oxides and halides, of which only three were free holes, it agreed with measurement on whether a carrier traps itself."}, "notes": ["A starting distortion around a single atom was calculated for Mo, and for no other element."], "caution": "The crystal's structure or ground state is in some doubt; see the notes after the results.", "structure": {"cell": {"a": 3.173, "c": 12.435}, "sites": [["Mo", "2c", "1/3", "2/3", 0.25], ["S", "4f", "1/3", "2/3", 0.6249]], "relaxed_in": "r²SCAN+rVV10", "starting_structure": "a measured one from the Crystallography Open Database"}, "values": {"trapping_energy_eV": 0.0}, "ground_state": {"method": "r²SCAN+rVV10", "program": "our DFT code", "energy_above_hull_meV_per_atom": 0, "magnetic_order": "none"}, "notes_on_the_results": {"notes": ["The supercell has 54 atoms, and its images lie 9.5 Å apart. In that cell, at one mean-value k-point, away from Γ, VASP relaxed two starting distortions with PBEsol, in which none bound the electron, and then the likeliest of them with r²SCAN+rVV10. In r²SCAN+rVV10, at that k-point, the undistorted cell's lowest empty orbital is 79% on Mo and 21% on S, counting only what lies within spheres about the atoms, which would miss much of it if it is s-like.", "No self-trapped electron was found. From the likeliest starting structure it spread too far to count as localised in both functionals, even when the forces that it exerts on the atoms were artificially increased. So the trapping energy is given as 0. A large polaron, wider than the cell, isn't ruled out.", "The remaining notes are on the crystal's structure and ground state.", "At its size, the gap in r²SCAN+rVV10 is typically 20 to 40% too narrow, by our tests, and can be under half the real one."]}, "run_times": {"this_property": ["Our DFT code, r²SCAN single point, 2 runs (6 atoms): 4 s (98 k-points) and 9 s (432 k-points) on 4 vCPUs (Intel Xeon).", "Our DFT code, r²SCAN single point with band energies, 3 runs (6 atoms, 98 k-points): from 7 s (bands at 8 k-points) to 11 s (bands at 79 k-points) on 4 vCPUs (Intel Xeon), summing to 26 s.", "Our DFT code, r²SCAN DFPT Γ-point phonons, permittivity and Born charges with their ground state (6 atoms, 243 k-points, 243-point k-mesh for the density and further k-points of its own for the field's response): 12 s on 16 vCPUs (Intel Xeon)."]}}